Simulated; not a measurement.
{"formula": "Hf3ZrS8", "space_group": "R-3m", "property": "point defect", "of": {"defect": "interstitial H"}, "method": {"name": "DD-RSH-CAM supercell at one k-point, with the atoms held where r²SCAN+rVV10 left them after a search in PBEsol, and corrected for its size", "program": "VASP 6.6.1, with our DFT code for the band gap and the permittivities, and pydefect 0.10.1 for the correction", "known_error": "Hydrogen's levels were 0.13 eV from measured ones on average in eight semiconductors."}, "notes": ["Charges from +1 to −1 were calculated, in a supercell of 48 atoms whose images lie 10.3 Å apart. There, at one mean-value k-point, away from Γ, VASP relaxed twelve defect structures with PBEsol, and then, with r²SCAN+rVV10, the best at each charge that the defect held. A relaxation stops, often at its first step in the second functional, once it is predicted to gain under 4 meV more in the first or 8 meV in the second, and that gain is counted. One that runs out of steps may have up to 50 meV left. The size correction (after Kumagai and Oba) uses a static permittivity of 5 to 38 by axis.", "VASP then ran DD-RSH-CAM on three of the defect's structures and on the perfect cell, with the atoms held. Those are the states that were stable in r²SCAN or might become so, and the hybrid hasn't tested any other charge. The valence-band top is the perfect cell's highest level, moved by r²SCAN's step from its k-point to the true top, and the gap of 1.9 eV is DD-RSH-CAM's by our DFT code. These values leave out spin–orbit coupling, which hardly changes the ground state's gap. DD-RSH-CAM's share of exact exchange falls from 100% at short range to 14% at long range, which is the inverse of the crystal's electronic permittivity, and is half way between at 0.4 Å. Where a band edge is made of d levels whose shell isn't full, DD-RSH-CAM's gap can be far too wide: by 1 to 3 eV in the monoxides from MnO to NiO (Liu et al., 2020, J. Phys.: Condens. Matter 32, 015502). In our tests it is 0.7 eV too wide in TiO₂, whose shell is empty, and in LiCoO₂, whose cobalt has no moment, it is 6.5 eV where HSE06 gives 4.2.", "Only its likeliest places were calculated, so a lower one may have been missed. Only the nearest neighbours are listed, so longer bonds may be left out.", "The remaining notes are on the crystal's structure and ground state.", "The gap in r²SCAN+rVV10 is typically 20 to 30% too narrow, by our tests."], "caution": "Some of these results are doubtful; see the notes after them.", "values": {"host_band_gap_eV": 1.95, "stable_charges": [1, -1], "further_charges_may_be_stable": true, "transition_levels": [{"charges": "+1/-1", "above_valence_band_eV": 1.91, "below_conduction_band_eV": 0.03}]}, "structure": {"cell": {"a": 7.289, "c": 18.011}, "sites": [["Hf", "9d", 0.5, 0, 0.5], ["Zr", "3b", 0, 0, 0.5], ["S", "6c", 0, 0, 0.2463], ["S", "18h", 0.1653, 0.8347, 0.0868]], "relaxed_in": "r²SCAN+rVV10", "starting_structure": "a calculated one from the Alexandria database"}, "ground_state": {"method": "r²SCAN+rVV10", "program": "our DFT code", "energy_above_hull_meV_per_atom": 8, "magnetic_order": "none"}, "notes_on_the_results": {"notes": ["As the Fermi level rises through the gap, the defect's charge goes from +1 to −1. (+1/−1) lies 1.91 eV above the valence-band top and 0.03 eV below the conduction-band bottom. It takes more than one electron at once, but there the charge 0 lies 0.01 eV higher by a hydrogen-like estimate, so near that a negative U isn't shown.", "Counting from the valence-band top, the study from r²SCAN+rVV10's energies, in HSE06's gap of 1.7 eV, has (+1/0) shallow, about 0.022 eV from the conduction-band bottom by a hydrogen-like model; (0/−1) at 1.68 eV. That puts (0/−1) 0.02 eV below HSE06's conduction-band bottom.", "At a charge of +1, it has 1 S at 1.36 Å. At a charge of −1, it has 1 Zr at 1.99 Å, 2 Hf at 2.04 Å and 2 S at 2.38 to 2.42 Å.", "A charge of 0 came out stable in r²SCAN, and here its energy is only an estimate, so the level that skips it may be false.", "The level (+1/−1) lies so near the conduction-band bottom that the charge −1 may not be stable."]}, "run_times": {"this_property": ["Our DFT code, r²SCAN DFPT permittivity and Born charges with their ground state (12 atoms, 108 k-points, 6×6×6 k-mesh for the density and further k-points of its own for the field's response): 35 s on 16 vCPUs (AMD EPYC).", "Our DFT code, RPA@r²SCAN dielectric matrix at one q-point with its ground state (12 atoms, 4 k-points, 1,152 empty bands, 150 eV screening cutoff): 15 s on 16 vCPUs (AMD EPYC).", "Our DFT code, DD-RSH-CAM single point (12 atoms, 4×4×4 k-mesh): 58 s on 16 vCPUs (AMD EPYC).", "Our DFT code, DD-RSH-CAM's screened stand-in single point with band energies (12 atoms, 4×4×4 k-mesh, bands at 1 k-point): 2.1 min on 16 vCPUs (Intel Xeon).", "Our DFT code, r²SCAN single point, 2 runs (12 atoms): 9 s (50 k-points) and 12 s (5×5×5 k-mesh) on 4 vCPUs (AMD EPYC).", "Our DFT code, r²SCAN single point with band energies, 2 runs (12 atoms, 50 k-points): 11 s (bands at 11 k-points) and 16 s (bands at 33 k-points) on 4 vCPUs (AMD EPYC).", "Our DFT code, HSE06 single point with band energies (12 atoms, 4×4×4 k-mesh, bands at 1 k-point): 67 s on 16 vCPUs (AMD EPYC).", "Our DFT code, r²SCAN single point with band energies (12 atoms, 4×4×4 k-mesh, bands at 4 k-points): 7 s on 4 vCPUs (AMD EPYC).", "Our DFT code, r²SCAN DFPT Γ-point phonons, permittivity and Born charges with their ground state (12 atoms, 108 k-points, 6×6×6 k-mesh for the density and further k-points of its own for the field's response): 78 s on 16 vCPUs (AMD EPYC).", "pydefect, finite-size charge corrections, 14 runs: 2 to 3 s each on 4 vCPUs (AMD EPYC), summing to 32 s.", "Its runs, timed or not, include those on the perfect crystal, and the semilocal search for the defect's structures."]}}